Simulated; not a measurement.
{"formula": "K3Ta2AsS11", "space_group": "Cc", "property": "relaxed structure and ground state", "method": {"name": "optB86b-vdW", "program": "VASP 6.6.1", "in_general": "The crystal is relaxed with density functional theory in VASP, a plane-wave PAW code, using optB86b-vdW, a nonlocal van der Waals functional, with spin. DFT starts from a learned potential's guess (PET-MAD or PET-OMat) where that lies near the starting structure, and from the starting structure too where the guess goes far. A few collinear magnetic orders are tried wherever a moment survives, and the relaxation keeps the starting symmetry unless such an order lowers it. All this is at 0 K, for perfectly ordered crystals, without zero-point energy, spin–orbit coupling or a Hubbard U. VASP gives the energies, forces and stresses, and our own optimiser moves the atoms and the cell, with the stress corrected for the finite cutoff."}, "structure": {"cell": {"a": 14.31, "b": 12.387, "c": 9.451, "beta": 100.13}, "sites": [["K", "4a", 0, 0.0674, 0], ["K", "4a", 0.1222, 0.4167, 0.756], ["K", "4a", 0.2441, 0.075, 0.6632], ["Ta", "4a", 0.2004, 0.2297, 0.2769], ["Ta", "4a", 0.3867, 0.2918, 0.0907], ["As", "4a", 0.4636, 0.151, 0.822], ["S", "4a", 0.0376, 0.1689, 0.6807], ["S", "4a", 0.0947, 0.3086, 0.0689], ["S", "4a", 0.1189, 0.3492, 0.429], ["S", "4a", 0.1298, 0.0778, 0.3312], ["S", "4a", 0.2028, 0.2062, 0.017], ["S", "4a", 0.3007, 0.4629, 0.0358], ["S", "4a", 0.3083, 0.4085, 0.2467], ["S", "4a", 0.3353, 0.2475, 0.4797], ["S", "4a", 0.3682, 0.1609, 0.3031], ["S", "4a", 0.3975, 0.3162, 0.8326], ["S", "4a", 0.3991, 0.0955, 0.0178]], "relaxed_in": "optB86b-vdW", "starting_structure": "a measured one from the Crystallography Open Database", "before_relaxation": {"space_group": "Cc", "cell": {"a": 14.257, "b": 12.415, "c": 9.451, "beta": 100.12}, "sites": [["K", "4a", 0, 0.0671, 0], ["K", "4a", 0.1236, 0.4172, 0.7559], ["K", "4a", 0.2477, 0.0752, 0.6657], ["Ta", "4a", 0.2015, 0.2287, 0.2781], ["Ta", "4a", 0.3895, 0.2894, 0.094], ["As", "4a", 0.4659, 0.1484, 0.8279], ["S", "4a", 0.0386, 0.1686, 0.6828], ["S", "4a", 0.0967, 0.3052, 0.0686], ["S", "4a", 0.1202, 0.3489, 0.4289], ["S", "4a", 0.1321, 0.0787, 0.3321], ["S", "4a", 0.2045, 0.2043, 0.0201], ["S", "4a", 0.3028, 0.4581, 0.035], ["S", "4a", 0.3089, 0.4073, 0.2439], ["S", "4a", 0.336, 0.2475, 0.4804], ["S", "4a", 0.3691, 0.1612, 0.3073], ["S", "4a", 0.3999, 0.3108, 0.8359], ["S", "4a", 0.4057, 0.0947, 0.0237]]}}, "values": {"volume_Å3_per_atom": 24.25, "density_g_per_cm3": 3.65, "formation_energy_eV_per_atom": -0.909, "band_gap_eV": 1.77, "least_direct_gap_eV": 1.84, "magnetic_order": "none"}, "measured": ["Measured at 100 K: a = 14.257 Å, b = 12.415 Å, c = 9.451 Å and β = 100.12° (Bera et al., Journal of the American Chemical Society, 2008; COD 4101693). The relaxed volume is 0.1% larger. In the measured cell, the relaxed fractional coordinates put every atom within 0.08 Å of its measured place."], "notes_on_the_results": {"notes": ["Relaxed K₃Ta₂AsS₁₁: space group Cc, 34 atoms in the primitive cell, 24.25 Å³ per atom, 3.65 g/cm³", "Neighbours: K1 has 11 S at 3.20 to 3.97 Å, 1 Ta at 3.94 Å and 1 K at 3.97 Å [1 more S at 4.14 Å]. K2 has 11 S at 3.19 to 3.87 Å and 1 As at 3.80 Å [1 more S at 4.07 Å]. K3 has 10 S at 3.11 to 3.88 Å and 1 As at 3.37 Å [2 more S at 4.24 to 4.27 Å]. Ta1 has 7 S at 2.24 to 2.74 Å [distorted TaS₇ pentagonal bipyramid]. Ta2 has 7 S at 2.23 to 2.81 Å [distorted TaS₇ pentagonal bipyramid]. As has 3 S (1 at 2.26, 1 at 2.27 and 1 at 2.31 Å) and 2 K at 3.37 and 3.80 Å. S1 and S4 have 1 Ta at 2.23 to 2.24 Å and 4 K at 3.11 to 3.40 Å. S2 has 1 S at 2.12 Å, 1 Ta at 2.46 Å (S–S–Ta 65°) and 3 K (1 at 3.30, 1 at 3.33 and 1 at 3.82 Å). S3 has 1 As at 2.27 Å, 1 Ta at 2.49 Å (As–S–Ta 105°) and 2 K at 3.19 and 3.33 Å. S5 has 1 S at 2.12 Å, 2 Ta at 2.48 and 2.81 Å and 4 K at 3.35 to 3.85 Å. S6 and S8 have 1 S at 2.09 to 2.11 Å, 1 Ta at 2.46 to 2.48 Å (S–S–Ta 65 to 66°) and 2 K at 3.17 to 3.39 Å. S7 has 1 S at 2.09 Å, 2 Ta at 2.47 and 2.74 Å and 2 K at 3.32 and 3.45 Å. S9 has 1 S at 2.11 Å, 2 Ta at 2.52 and 2.63 Å and 2 K at 3.55 and 3.86 Å. S10 has 1 As at 2.26 Å, 1 Ta at 2.49 Å (As–S–Ta 92°) and 4 K at 3.68 to 4.07 Å. S11 has 1 As at 2.31 Å, 1 Ta at 2.54 Å (As–S–Ta 89°) and 3 K (1 at 3.51, 1 at 3.57 and 1 at 3.69 Å). The shortest Ta–Ta distance is 3.53 Å.", "Formation energy: −0.909 eV per atom, from bcc K (space group Im-3m), bcc Ta (space group Im-3m), grey As (space group R-3m) and orthorhombic S₈ (space group Fddd).", "Magnetism: no moments survive from a start with parallel spins.", "Band gap (optB86b-vdW): 1.77 eV, indirect, from a point near k = (0, 0.67, 0) to a point near k = (0.85, 0, −0.58). The least direct gap is 1.84 eV, at a point near k = (0.72, 0.04, 0.38). Here k is in the reciprocal axes of the conventional cell."]}, "run_times": {"this_calculation": ["The learned potential PET-MAD, first guess at the structure, which DFT may not use (34 atoms): 16 s on 4 vCPUs (AMD EPYC).", "VASP, optB86b-vdW single point, 2 runs (34 atoms): 3.0 min (9 k-points, spin-polarised, light settings) and 5.6 min (30 k-points) on 32 vCPUs (Intel Xeon).", "The learned potential PET-OMat, finite-difference Hessian to precondition DFT's relaxation (34 atoms): 22 s on 4 vCPUs (AMD EPYC).", "VASP, optB86b-vdW relaxation (34 atoms, 9 k-points, 5 steps): 10 min on 32 vCPUs (Intel Xeon).", "VASP, optB86b-vdW single point with band energies (34 atoms, 12 k-points, bands at 167 k-points): 29 min on 32 vCPUs (AMD EPYC).", "Together these used 25 vCPU-hours."]}}